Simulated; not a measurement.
{"formula": "AgGeF6", "space_group": "C2/m", "property": "altermagnetism and spin splitting", "method": {"name": "r²SCAN+rVV10", "program": "dft", "known_error": "Its classing of a given order agreed with a second analysis for all 137 antiferromagnets in our tests, so it is as sure as the calculated order and structure."}, "notes": ["These values belong to the calculated collinear order, which may well not be the real one, and another order would have others.", "The remaining notes are on the crystal's structure and ground state.", "Without a U, the gap in r²SCAN+rVV10 of a compound with moments on an open d shell can be several times too narrow.", "r²SCAN+rVV10 can choose the wrong magnetic order, or give one to a crystal that really has none."], "caution": "The crystal's structure or ground state is in some doubt; see the notes after the results.", "values": {"is_altermagnet": false, "largest_spin_moment_within_a_sphere_μB": 0.62}, "structure": {"cell": {"a": 8.418, "b": 6.001, "c": 5.058, "beta": 122.46}, "sites": [["Ag", "2a", 0, 0, 0], ["Ge", "2d", 0, 0.5, 0.5], ["F", "4i", 0.259, 0, 0.4243], ["F", "8j", 0.0692, 0.2914, 0.7913]], "relaxed_in": "r²SCAN+rVV10", "starting_structure": "a calculated one from the Alexandria database"}, "ground_state": {"method": "r²SCAN+rVV10", "program": "dft", "energy_above_hull_meV_per_atom": 31, "magnetic_order": "antiferromagnetic", "kind_of_order_is_decided_in_this_method": false}, "notes_on_the_results": {"notes": ["In the calculated order, spins are parallel out to 5.06 Å, and opposed in half of the Ag–Ag pairs at 5.17 Å and in half at 5.43 Å. The real crystal's pattern can be another.", "It isn't an altermagnet, since a translation takes one spin's atoms to the other's, which makes the two spins' bands the same at every k-point. None of the orders that were searched is one.", "The remaining notes are on the crystal's structure and ground state.", "The crystal's relaxation moved far from the starting structure.", "The crystal's strongest bonds, judged by their lengths, formed chains before its relaxation, and now form a three-dimensional network.", "Started from a learned potential's guess instead, DFT relaxes the crystal into another form, with space group P-1 and 12.44 Å³ per atom, which is 31 meV per atom lower.", "The crystal lies 31 meV per atom above another structure of this formula, one built by analogy with a form of AgSnF₆, in space group P-1."]}}